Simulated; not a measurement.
{"formula": "CuAg2Au6", "space_group": "C2/m", "property": "optical response and colour of a metal", "method": {"name": "r²SCAN", "program": "dft", "known_error": "In our tests on 21 metals, its reflectance near 633 nm missed the measured one by 4 percentage points in the median, but by 19 to 28 in copper, TiN and AuAl₂, and in an earlier test by 38 in VN."}, "notes": ["The spectrum is that of independent particles, without local fields or spin–orbit coupling. The free electrons' damping isn't calculated, but taken as 0.1 eV. The transitions between bands are smeared by 0.1 eV, and their lifetimes, which would smooth peaks and dips, are left out.", "A reflectance is a flat surface's at normal incidence, and the colour is that of its mirror reflection in daylight. They and ε are means over polarisations. The film is free-standing and has that mean ε, and the sunlight is AM1.5G. The sphere is far smaller than the wavelength, and a value for a range is a mean over photon energy.", "r²SCAN puts the filled d bands of Ag and Au too high, so any transitions from them begin too low, in a true metal by some tenths of an eV.", "The lowest plasmon is taken as the first energy at which ε₁ rises through zero with an ε₂ under 2, or under 5 if that zero is sharp."], "values": {"unscreened_plasma_energy_of_free_electrons_eV": 7.75, "least_unscreened_plasma_energy_over_polarisations_eV": 7.02, "polarisation_of_plasmon_and_onset": "in the direction in which the crystal conducts best", "lowest_plasmon_eV": null, "interband_onset_eV": null, "reflectance_percent": {"450 nm": 47, "550 nm": 65, "633 nm": 85, "650 nm": 88}, "permittivity_at_633_nm": {"ε1": -11, "ε2": 3.6}, "interband_ε2": {"0.5 eV": 73, "0.75 eV": 27, "1 eV": 10, "1.25 eV": 5.0, "1.5 eV": 2.9, "2 eV": 3.2, "3 eV": 6.3, "5 eV": 4.5}, "plasmonic_quality_−ε1/ε2_at_633_nm": 3.1, "colour_CIELAB": {"L*": 86, "a*": 6, "b*": 19, "C*": 20}, "sunlight_absorbed_by_an_opaque_piece_percent": 20, "daylight_through_a_10_nm_film_percent": 53, "width_of_hyperbolic_range_eV": 0.0, "absorption_of_a_small_sphere_in_water_um2_per_um3": {"400 to 700 nm": 34, "700 to 1350 nm": 0.97}, "mean_interband_ε2_from_800_to_2500_nm": 19}, "structure": {"cell": {"a": 9.095, "b": 4.099, "c": 8.623, "beta": 109.24}, "sites": [["Cu", "2a", 0, 0, 0], ["Ag", "4i", 0.333, 0, 0.4458], ["Au", "4i", 0.0041, 0, 0.6734], ["Au", "4i", 0.3259, 0, 0.1087], ["Au", "4i", 0.3444, 0, 0.7863]], "relaxed_in": "r²SCAN", "starting_structure": "a calculated one from the Alexandria database"}, "ground_state": {"method": "r²SCAN", "program": "dft", "energy_above_hull_meV_per_atom": 18, "magnetic_order": "none"}, "notes_on_the_results": {"notes": ["The free electrons' plasma energy is 7.75 eV (8.1 along a, 8.1 along b and 7.0 perpendicular to the ab plane). The plasmon is given for light polarised in the direction in which the crystal conducts best. That polarisation's ε₁ first rises through zero at 5.77 eV, but with an ε₂ of 3.8 that is too damped to count as a plasmon. With such a loss a zero counts only if its width is under a fifth of its energy, and this one's width is more than that energy. That polarisation has no plasmon up to 22 eV.", "Up to 8 eV, the mean ε₂ of the transitions between bands has a local peak of 7.1 at 3.8 eV. For light polarised in the direction in which the crystal conducts best, the ε₂ of the transitions between bands is already over 1 at 0.3 eV, the lowest energy that is looked at, so no onset is given.", "At 633 nm, depending on the polarisation, the reflectance runs from 83 to 86%, a contrast of 3 points.", "The absorption of a small sphere of it in water has no strong, clear peak between 0.5 and 5 eV, but rises to 85 μm² per μm³ by 5 eV. The sphere's plasmon needs ε₁ near −3.5 and a small ε₂.", "From 5.70 eV to 5.77 eV, ε₁ is negative for one polarisation and positive for another. But to count as hyperbolic it has to be larger in size than ε₂ in both, and no such range is 0.05 eV wide. Within that stretch it comes nearest at 5.73 eV, where ε is −0.05 + 3.8i at 13° from a and 0.04 + 3.9i at 33° from c."]}, "run_times": {"this_property": ["r²SCAN single point with independent-particle optics (9 atoms, 480 k-points, 240-point k-mesh for the optics, 134 bands, k·p interpolation between the k-points): 70 s on 16 vCPUs (AMD EPYC)."]}}